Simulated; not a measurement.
{"formula": "GaSeS", "space_group": "P1", "property": "orbital make-up of the electronic states", "method": {"name": "r²SCAN+rVV10, with Löwdin's projections of the states", "program": "our DFT code", "known_error": "In our tests on 61 crystals, our DFT code and VASP agreed within 0.05 eV on a centre and 1 point on a share nine times in ten, but another choice of orbitals often changes a share by 10 to 60% of itself, and typically moves a centre by 0.1 eV, or by 0.3 for an early metal's d and 0.7 for a metal's p."}, "notes": ["Our DFT code projects the states on free atoms' orbitals, made orthogonal by Löwdin's method, and our own script averages over energy, so counts and shares are approximate.", "A shell's centre is the mean energy of the middle 80% of its filled states, over all its element's atoms, and its marks are the means around their 10% and 90% points. Its count includes its share of the bonds, so a formally empty shell has one too.", "Energies are from the valence-band top, and states are counted down to −17 eV. A shell may have gaps between its marks, so its centre is a mean and needn't be a level. Weight in a distant band can pull a mark far out, and the centre too.", "The shares of the highest filled and the lowest empty state are means over any states that are degenerate with them. Those within 0.3 eV can differ, since a flatter band nearby can outweigh that state.", "The rest of the states lies in shells that aren't named, such as most elements' outer s, or in no orbital, as between the atoms.", "These states are calculated without spin–orbit coupling, which would split Se 4p.", "The remaining notes are on the crystal's structure and ground state.", "The gap in r²SCAN+rVV10 is typically 20 to 30% too narrow, by our tests."], "structure": {"cell": {"a": 3.754, "b": 5.849, "c": 6.846, "alpha": 70.49, "beta": 85.71, "gamma": 80.56}, "sites": [["Ga", "1a", 0, 0, 0], ["Ga", "1a", 0.3156, 0.5752, 0.7415], ["Se", "1a", 0.8247, 0.6757, 0.4974], ["Se", "1a", 0.9075, 0.091, 0.3173], ["S", "1a", 0.1682, 0.5984, 0.0521], ["S", "1a", 0.4832, 0.1596, 0.789]], "relaxed_in": "r²SCAN+rVV10", "starting_structure": "a calculated one from the Alexandria database"}, "values": {"filled_shells": {"Ga 4s": {"electrons_per_atom": 1.0, "centre_eV": -7.86, "lower_mark_eV": -14.2, "upper_mark_eV": -4.1}, "Ga 4p": {"electrons_per_atom": 1.7, "centre_eV": null, "lower_mark_eV": null, "upper_mark_eV": -2.2}, "Se 4p": {"electrons_per_atom": 4.2, "centre_eV": -3.19, "lower_mark_eV": -6.7, "upper_mark_eV": -0.8}, "S 3p": {"electrons_per_atom": 4.6, "centre_eV": -3.16, "lower_mark_eV": -6.4, "upper_mark_eV": -1.2}}, "shares_within_0.3_eV_of_the_valence_band_top_percent": {"Se 4p": 83, "S 3p": 10, "Ga 4p": 4, "the rest": 2}, "shares_within_0.3_eV_of_the_conduction_band_bottom_percent": {"Se 4p": 53, "Ga 4p": 12, "Ga 4s": 12, "S 3p": 7, "the rest": 16}, "shares_of_the_highest_filled_state_percent": {"Se 4p": 83, "S 3p": 13, "Ga 4p": 2, "the rest": 2}, "shares_of_the_lowest_empty_state_percent": {"Se 4p": 37, "Ga 4s": 20, "Ga 4p": 12, "S 3p": 10, "the rest": 21}}, "ground_state": {"method": "r²SCAN+rVV10", "program": "our DFT code", "energy_above_hull_meV_per_atom": 92, "magnetic_order": "none"}, "notes_on_the_results": {"notes": ["Part of Ga 4p lies far down, among the s bands, which pull its lower mark down to −14.2 eV, and can pull its centre too, which comes out at −6.55 eV, so neither is given as a value."]}, "run_times": {"this_property": ["Our DFT code, r²SCAN+rVV10 single point with density of states (6 atoms, 140 k-points, 1,350-point k-mesh for the density of states): 37 s on 16 vCPUs (AMD EPYC)."]}}